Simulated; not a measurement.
{"formula": "AuSn", "space_group": "P6_3/mmc", "property": "Mössbauer parameters", "of": {"nucleus": "119Sn"}, "method": {"name": "r²SCAN", "program": "dft", "known_error": "In our tests its isomer shifts missed 27 measured ones by 0.12 mm/s on average, and its splittings were typically a quarter off, and too large for tin(II)."}, "notes": ["The parameters are for atoms at rest. The splitting has the sign of eQVzz, for the excited nucleus's tabulated quadrupole moment Q of −132 mb (Stone, IAEA, INDC(NDS)-0833, 2021).", "The isomer shift is against CaSnO₃ or SnO₂, from the density at the nucleus by a straight line that is fitted to measured shifts. How well it ranks similar crystals hasn't been tested.", "Spin–orbit coupling is left out, which can move the gradients at and beside Au and Sn. In our tests it moved some heavy elements' by next to nothing, and Bi's in Bi₂Se₃ by over half."], "structure": {"cell": {"a": 4.355, "c": 5.602}, "sites": [["Au", "2a", 0, 0, 0], ["Sn", "2c", "1/3", "2/3", 0.25]], "relaxed_in": "r²SCAN", "starting_structure": "a measured one from the Crystallography Open Database"}, "values": {"sites": {"Sn": {"isomer_shift_mm_per_s": 2.4, "quadrupole_splitting_mm_per_s": -0.05, "Vzz_1e21_V_per_m2": 0.55, "asymmetry": 0, "Vzz_axis": "along c"}}}, "ground_state": {"method": "r²SCAN", "program": "dft", "energy_above_hull_meV_per_atom": 0, "magnetic_order": "none"}, "notes_on_the_results": {"notes": ["At Sn, a coarser mesh of k-points changes the quadrupole splitting by 0.01 mm/s.", "By Löwdin's projections, Sn's valence shell holds 1.71 s and 2.64 p electrons, of which the p orbital along the axis of Vzz holds 0.87 electrons, and the two across it 0.89 each on average. These counts move charge from anions to cations, so they compare only between sites with like neighbours, and to about 0.03 electron. So small an imbalance says little about the gradient. In a few test crystals an s electron was worth about +3.6 mm/s of shift, and a p electron −0.4."]}, "run_times": {"this_property": ["r²SCAN single point with electric field gradients (4 atoms, 13,520 k-points): 16 s on 16 vCPUs (Intel Xeon).", "r²SCAN single point with electric field gradients (4 atoms, 5,415 k-points): 12 s on 4 vCPUs (AMD EPYC).", "r²SCAN single point (4 atoms, 2,700 k-points): 21 s on 4 vCPUs (Intel Xeon).", "Together these used 6.5 vCPU-minutes."]}}